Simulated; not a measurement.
{"formula": "Ca2PtGe", "space_group": "Amm2", "property": "orbital make-up of the electronic states", "method": {"name": "r²SCAN, with Löwdin's projections of the states", "program": "our DFT code", "known_error": "In our tests on 61 crystals, our DFT code and VASP agreed within 0.05 eV on a centre and 1 point on a share nine times in ten, but another choice of orbitals often changes a share by 10 to 60% of itself, and typically moves a centre by 0.1 eV, or by 0.3 for an early metal's d and 0.7 for a metal's p."}, "notes": ["Our DFT code projects the states on free atoms' orbitals, made orthogonal by Löwdin's method, and our own script averages over energy, so counts and shares are approximate.", "A shell's centre is the mean energy of the middle 80% of its filled states, over all its element's atoms, and its marks are the means around their 10% and 90% points. Its count includes its share of the bonds, so a formally empty shell has one too.", "Energies are from the Fermi level, and states are counted down to −12 eV, or −17 for Ge 4s and Ge 4p. A shell may have gaps between its marks, so its centre is a mean and needn't be a level. Weight in a distant band can pull a mark far out, and the centre too.", "Densities of states are of both spins, and are converged to about 5%, except beside narrow peaks and in dips. Those at the Fermi level are averaged over about 0.1 eV, so beside a steep edge they take in its tail.", "The rest of the states lies in shells that aren't named, such as most elements' outer s, or in no orbital, as between the atoms. Most metals' empty p shells aren't projected on, so their neighbours' counts and shares take in part of that weight.", "The empty d shell of Ca is projected on for the shares, and not for the counts.", "The d shell of Ca is wide enough to take in part of the neighbours' states, so its weight at the Fermi level can be too high.", "These states are calculated without spin–orbit coupling, which would split Pt 5d."], "values": {"filled_shells": {"Pt 5d": {"electrons_per_atom": 9.3, "centre_eV": -3.3, "lower_mark_eV": -4.3, "upper_mark_eV": -2.1}, "Ge 4s": {"electrons_per_atom": 1.7, "centre_eV": -8.61, "lower_mark_eV": -9.5, "upper_mark_eV": -3.4}, "Ge 4p": {"electrons_per_atom": 3.8, "centre_eV": -2.39, "lower_mark_eV": -4.8, "upper_mark_eV": -0.4}}, "states_at_the_fermi_level_per_eV_per_atom": 0.54, "mean_states_per_eV_per_atom_in_ranges_from_the_fermi_level": {"−1.5 to 0 eV": 0.48, "−0.3 to 0 eV": 0.52, "0 to 0.3 eV": 0.55, "0 to 1.5 eV": 0.52}, "shares_at_the_fermi_level_percent": {"Ge 4p": 34, "Ca 3d": 33, "Pt 5d": 14, "the rest": 18}, "states_at_the_fermi_level_per_eV_per_atom_of_its_element": {"Ca 3d": 0.36, "Pt 5d": 0.31, "Ge 4s": 0.008, "Ge 4p": 0.74}}, "structure": {"cell": {"a": 4.443, "b": 4.491, "c": 9.979}, "sites": [["Ca", "2a", 0, 0, 0], ["Ca", "2b", 0.5, 0, 0.2902], ["Pt", "2a", 0, 0, 0.7007], ["Ge", "2b", 0.5, 0, 0.5955]], "relaxed_in": "r²SCAN", "starting_structure": "a calculated one from the Alexandria database"}, "ground_state": {"method": "r²SCAN", "program": "our DFT code", "energy_above_hull_meV_per_atom": 70, "magnetic_order": "none"}, "notes_on_the_results": {"notes": ["Within 1.5 eV of the Fermi level the density of states, per eV and atom and averaged over about 0.1 eV, is highest (0.60) at +0.75 eV. Within 1.5 eV of the Fermi level it is lowest (0.37) at −1.05 eV."]}, "run_times": {"this_property": ["Our DFT code, r²SCAN single point with density of states, 2 runs (4 atoms, 648 k-points, 3,840-point k-mesh for the density of states): 24 to 30 s each on 16 vCPUs (Intel Xeon).", "Of these, the runs added for the analysis of the shells (methods run: r²SCAN) used 6.4 vCPU-minutes.", "Of these, the runs added for the analysis of the Fermi level (methods run: r²SCAN) used 8.0 vCPU-minutes.", "A calculation may also rest on runs that weren't added for it."]}}